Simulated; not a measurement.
{"material": "amorphous SiO₂/largely crystalline HfO₂ with an oxide layer of 50% Tc and 50% Y, at 3.6×10¹⁴ cations/cm²", "family": "thinner and thicker dipole layers between amorphous silica and largely crystalline hafnia", "design": {"dopant": "Tc", "codopant": "Y", "share": 50, "cations": 4}, "added_cations_1e14_per_cm2": {"Tc": 1.81, "Y": 1.81}, "method": "Learned potentials made this structure. NEP89 quenched the two films, and PET-MAD relaxed them, and then, with every mass set to 25 u, melted the middle of the stack at 5000 K, held it at 3200 K for 4.5 ps, cooled it to 1400 K in 9 ps and then to 100 K, and relaxed it. r²SCAN at 500 eV (PAW, Γ point, dipole correction) then relaxed it for up to 12 steps, towards 0.12 eV/Å. Atoms tagged 0 stayed where the potentials put them, and those tagged 2 moved as one body. The undoped stacks' and crystalline oxides' values were calculated beforehand in the DFT code, with the same PAW files. A threshold shift is the vacuum step of a blank, which is the same stack with a layer of HfO₂, less this stack's. In trials with Tc alone, at eight cations a cell, no chain of bonds joined the silica to the hafnia in 8 of 11 cells. The shift of such a cell is that of two separate faces with the oxide between them, and not of a bonded gate stack. The blank's layer has as many cations as this one. What HSE06 adds to the blank is taken from a blank with eight. No cell was tested for whether bonds still join the silica to the hafnia.", "check_against_measurements": "At this dose the method failed its check. With La, Al and Y, mean shifts from the blank were 0.165 V off, where predicting no shift gives 0.166, though the three came out in the measured order. From the stack with no layer, which wasn't the check's zero, they were 0.05 V off. The measured values were interpolated or scaled from other doses, and the other elements and quantities are unchecked at this one. No measured shift was compared for Tc. Measured with Y alone, in other stacks: −0.14 V for 0.1 nm of its oxide, and −0.22 V for 0.7 nm (Zheng et al., IEEE Transactions on Electron Devices, 2022).", "limits": "There is no silicon channel, gate metal or fixed charge, and the layer was put at the interface by hand. The potentials have no explicit long-range electrostatics. PET-MAD's energies favour large dipoles more than r²SCAN's do, so it probably exaggerates differences between layers. The slab's free faces can set its gap. The melt's height is fixed by an assumed volume for each oxide, which the added thickness mostly repeats.", "note": "This is one small glass. Its step scatters from glass to glass by 0.6 to 1.2 V, depending on the layer, so only the mean of many is a prediction. A state's shares are as the DFT code divides it among the atoms, and another division would give other shares.", "zero_of_the_shifts": "The blank only adds HfO₂ to HfO₂, which should shift nothing, yet its vacuum step lies 0.21 ± 0.05 V from that of the stack with no layer, for an unknown cause. So the zero of these shifts is unsure by about that much, and those from the blank were mostly more negative than the measured ones.", "threshold_shift_of_all_cells_V": {"mean": -0.266, "standard_error": 0.083, "cells": 114, "mean_from_the_stack_with_no_layer": -0.044}, "r2SCAN": {"vacuum_step_hafnia_less_silica_eV": -0.279, "slab_gap_eV": 0.277, "highest_filled_state_shares": {"O": 0.95, "Si": 0.0, "Hf": 0.04, "Y": 0.01, "Tc": 0.0}, "lowest_empty_state_shares": {"O": 0.5, "Si": 0.02, "Hf": 0.0, "Y": 0.0, "Tc": 0.48}, "threshold_shift_V": -1.381, "largest_force_left_eV_per_angstrom": 0.246, "dopants": {"Tc": {"effective_coordination_number": 4.32, "oxygen_bond_angstrom": 1.754, "share_of_its_oxygens_on_Si": 0.33, "share_of_its_oxygens_on_Hf": 0.44}, "Y": {"effective_coordination_number": 4.96, "oxygen_bond_angstrom": 2.218, "share_of_its_oxygens_on_Si": 0.44, "share_of_its_oxygens_on_Hf": 0.78}}, "Si_O_Si_bridges": 40, "oxygens_on_one_Si": 16, "O_O_bonds": 0}, "structure_from_the_learned_potentials": {"cell_angstrom": [10.5, 10.5, 29.0], "elements": "O Si O O O O Si O O O Si O O O Si O O Si O Si O Si O O O Si O Si Si O Si Si O O O O Si O O O O O Si O O O O O Si Si Si Si O O O O O O O O Si O O Si Si Si O O Si O Si O O Hf O Hf Hf Hf Hf O Hf O Hf Hf O O Hf O Hf O Hf O Hf O O Hf O O O Hf O Hf O O O O O O O O O O Hf O O O O O O O O O O O Hf Hf Hf O Hf O O Hf O O O O Hf O Hf O Hf O O O Y O O O O Tc O O O O O O Tc Y", "tags": "01010000100110100100010101110100001000111101111011010101101111101001001111221122122112121211222211111221222112212122211112221221111212111222212111111111111111", "positions_angstrom": [[2.121, 7.28, 5.392], [5.993, 8.603, 10.069], [10.264, 1.556, 8.127], [6.924, 6.552, 13.38], [2.691, 8.242, 7.882], [8.355, 8.876, 6.947], [4.831, 10.38, 6.276], [0.05, 10.174, 6.167], [2.462, 9.84, 14.198], [6.27, 8.581, 8.515], [0.687, 0.964, 6.904], [3.186, 9.1, 11.52], [1.348, 2.547, 10.173], [10.127, 7.461, 5.764], [1.908, 8.084, 11.59], [0.096, 8.623, 8.179], [5.405, 4.219, 6.542], [5.24, 5.91, 10.303], [1.073, 3.748, 7.732], [0.381, 2.865, 8.887], [3.674, 9.359, 5.698], [9.304, 4.107, 11.169], [3.021, 3.514, 5.869], [4.895, 7.489, 10.428], [0.8, 4.905, 5.409], [3.822, 0.177, 18.766], [2.824, 9.586, 17.989], [5.458, 1.115, 13.617], [0.868, 6.426, 5.976], [9.859, 6.359, 14.841], [1.425, 3.586, 6.157], [3.498, 0.993, 8.499], [4.831, 1.484, 5.802], [4.603, 10.494, 7.869], [6.215, 2.571, 13.489], [6.742, 6.724, 6.785], [9.913, 8.779, 6.717], [4.023, 2.496, 8.101], [3.32, 0.767, 10.06], [2.417, 3.774, 12.403], [8.651, 1.601, 13.443], [7.375, 3.306, 16.687], [6.857, 8.356, 7.029], [4.027, 5.099, 10.95], [2.218, 6.619, 12.27], [9.646, 3.746, 9.618], [6.712, 5.805, 10.964], [1.055, 6.288, 7.595], [3.145, 5.247, 12.312], [8.759, 3.768, 16.02], [1.317, 7.613, 8.485], [1.157, 10.31, 13.441], [0.813, 2.128, 5.754], [0.819, 9.051, 12.374], [2.126, 0.716, 7.646], [4.344, 0.925, 12.444], [1.324, 1.24, 12.568], [6.137, 9.443, 6.033], [7.93, 3.552, 11.8], [1.424, 7.597, 10.094], [4.057, 10.422, 11.226], [10.448, 3.508, 12.12], [4.148, 5.444, 13.541], [5.452, 5.758, 7.156], [7.792, 2.945, 13.313], [3.242, 7.932, 6.364], [4.287, 6.706, 6.549], [7.42, 8.24, 10.809], [4.372, 2.923, 6.558], [5.309, 5.519, 8.762], [1.324, 2.698, 11.829], [9.245, 5.779, 11.481], [4.704, 7.908, 15.432], [5.319, 6.212, 14.914], [2.532, 3.295, 21.586], [4.283, 4.709, 22.072], [4.078, 5.462, 18.21], [9.562, 1.251, 19.707], [4.282, 9.957, 22.086], [6.037, 5.821, 21.792], [6.299, 7.525, 19.583], [9.531, 3.292, 21.59], [0.782, 4.707, 22.072], [2.576, 8.042, 19.356], [3.77, 4.559, 19.971], [2.532, 0.569, 21.79], [9.611, 8.738, 19.342], [4.281, 8.583, 23.558], [8.325, 10.394, 14.348], [7.778, 3.334, 23.545], [0.366, 1.161, 16.69], [4.67, 4.946, 16.24], [9.533, 2.041, 23.174], [2.532, 8.543, 21.602], [4.279, 3.337, 23.543], [0.784, 9.955, 22.086], [0.433, 2.132, 18.6], [8.081, 10.062, 19.958], [9.524, 10.456, 17.943], [9.724, 5.69, 19.103], [9.257, 4.984, 17.1], [7.784, 4.707, 22.076], [0.782, 6.141, 23.603], [7.679, 0.482, 16.076], [4.283, 0.898, 23.603], [6.03, 3.297, 21.588], [6.03, 8.545, 21.603], [5.108, 3.247, 18.266], [8.22, 4.596, 19.879], [0.783, 0.897, 23.604], [0.785, 3.336, 23.543], [7.257, 6.234, 15.976], [2.533, 7.288, 23.182], [7.776, 1.894, 18.984], [7.788, 6.141, 23.606], [9.532, 0.564, 21.795], [6.035, 0.57, 21.792], [0.685, 4.596, 19.923], [2.627, 6.791, 17.876], [6.498, 10.366, 13.555], [0.483, 10.114, 20.016], [9.534, 5.819, 21.788], [9.531, 8.541, 21.601], [4.282, 6.142, 23.602], [6.899, 3.787, 18.531], [7.781, 9.955, 22.088], [6.033, 2.045, 23.173], [8.414, 8.52, 15.376], [2.238, 3.281, 19.422], [9.644, 7.466, 17.522], [4.704, 1.154, 15.036], [2.533, 2.046, 23.172], [4.264, 9.754, 19.999], [2.531, 5.822, 21.787], [0.582, 7.358, 19.601], [3.114, 1.533, 19.156], [7.12, 0.181, 17.927], [7.783, 0.896, 23.608], [9.534, 7.288, 23.182], [0.783, 8.583, 23.558], [6.034, 7.29, 23.183], [8.331, 7.162, 19.714], [7.778, 8.581, 23.559], [8.789, 8.199, 12.817], [3.716, 9.795, 15.825], [8.315, 4.035, 14.442], [10.479, 0.009, 14.624], [6.17, 5.779, 18.54], [4.331, 7.126, 19.677], [8.828, 6.971, 16.006], [5.512, 10.008, 10.634], [9.97, 2.709, 15.978], [2.246, 1.273, 16.38], [6.669, 8.763, 18.119], [5.05, 0.485, 17.698], [2.608, 4.012, 17.656], [7.927, 6.938, 12.016], [4.02, 2.724, 16.5]]}, "structure_after_r2SCAN": {"cell_angstrom": [10.5, 10.5, 29.0], "elements": "O Si O O O O Si O O O Si O O O Si O O Si O Si O Si O O O Si O Si Si O Si Si O O O O Si O O O O O Si O O O O O Si Si Si Si O O O O O O O O Si O O Si Si Si O O Si O Si O O Hf O Hf Hf Hf Hf O Hf O Hf Hf O O Hf O Hf O Hf O Hf O O Hf O O O Hf O Hf O O O O O O O O O O Hf O O O O O O O O O O O Hf Hf Hf O Hf O O Hf O O O O Hf O Hf O Hf O O O Y O O O O Tc O O O O O O Tc Y", "tags": "01010000100110100100010101110100001000111101111011010101101111101001001111221122122112121211222211111221222112212122211112221221111212111222212111111111111111", "positions_angstrom": [[2.121, 7.28, 5.392], [6.006, 8.512, 10.07], [10.264, 1.556, 8.127], [7.076, 6.23, 13.391], [2.691, 8.242, 7.882], [8.355, 8.876, 6.947], [4.831, 10.38, 6.276], [0.05, 10.174, 6.167], [2.514, 9.552, 14.014], [6.27, 8.581, 8.515], [0.687, 0.964, 6.904], [3.154, 9.001, 11.382], [1.354, 2.495, 10.157], [10.127, 7.461, 5.764], [1.919, 7.951, 11.546], [0.096, 8.623, 8.179], [5.405, 4.219, 6.542], [5.162, 5.83, 10.301], [1.073, 3.748, 7.732], [0.381, 2.865, 8.887], [3.674, 9.359, 5.698], [9.288, 3.902, 11.22], [3.021, 3.514, 5.869], [4.896, 7.412, 10.453], [0.8, 4.905, 5.409], [3.925, -0.63, 18.656], [2.865, 8.875, 17.841], [5.514, 0.731, 13.588], [0.868, 6.426, 5.976], [9.93, 5.904, 14.659], [1.425, 3.586, 6.157], [3.498, 0.993, 8.499], [4.831, 1.484, 5.802], [4.603, 10.494, 7.869], [6.279, 2.186, 13.532], [6.742, 6.724, 6.785], [9.913, 8.779, 6.717], [4.023, 2.496, 8.101], [3.347, 0.748, 10.059], [2.416, 3.646, 12.397], [8.683, 1.174, 13.291], [7.634, 2.773, 16.888], [6.857, 8.356, 7.029], [3.91, 5.001, 10.824], [2.257, 6.51, 12.268], [9.624, 3.656, 9.648], [6.616, 5.646, 11.02], [1.055, 6.288, 7.595], [3.151, 5.115, 12.263], [8.913, 3.268, 16.079], [1.317, 7.613, 8.485], [1.184, 10.094, 13.36], [0.813, 2.128, 5.754], [0.779, 8.897, 12.256], [2.126, 0.716, 7.646], [4.346, 0.743, 12.45], [1.355, 1.082, 12.55], [6.137, 9.443, 6.033], [7.939, 3.326, 11.876], [1.421, 7.445, 10.071], [4.052, 10.318, 11.18], [10.449, 3.321, 12.151], [4.294, 5.265, 13.361], [5.452, 5.758, 7.156], [7.86, 2.542, 13.332], [3.242, 7.932, 6.364], [4.287, 6.706, 6.549], [7.417, 8.03, 10.752], [4.372, 2.923, 6.558], [5.309, 5.519, 8.762], [1.34, 2.55, 11.82], [9.226, 5.586, 11.449], [4.805, 7.499, 15.357], [5.406, 5.802, 14.9], [2.596, 2.38, 21.449], [4.346, 3.794, 21.935], [4.085, 4.72, 18.105], [9.555, 0.448, 19.647], [4.346, 9.041, 21.948], [6.1, 4.906, 21.654], [6.354, 6.68, 19.44], [9.595, 2.376, 21.453], [0.846, 3.791, 21.935], [2.612, 7.295, 19.198], [3.944, 3.64, 19.825], [2.596, -0.346, 21.652], [9.668, 7.928, 19.191], [4.345, 7.667, 23.42], [8.359, 9.925, 14.178], [7.842, 2.418, 23.407], [0.351, 0.541, 16.644], [4.548, 4.512, 16.05], [9.597, 1.125, 23.037], [2.595, 7.628, 21.465], [4.342, 2.422, 23.406], [0.847, 9.039, 21.948], [0.474, 1.33, 18.588], [8.136, 9.2, 19.835], [9.525, 9.767, 17.837], [9.785, 4.819, 19.076], [9.479, 4.564, 16.974], [7.848, 3.792, 21.938], [0.845, 5.226, 23.466], [7.753, -0.107, 15.942], [4.346, -0.017, 23.465], [6.093, 2.381, 21.451], [6.093, 7.629, 21.465], [5.028, 2.52, 17.742], [8.253, 3.702, 19.749], [0.846, -0.018, 23.466], [0.849, 2.42, 23.405], [7.341, 5.703, 15.934], [2.596, 6.373, 23.044], [7.709, 1.016, 18.946], [7.851, 5.225, 23.468], [9.596, -0.352, 21.657], [6.098, -0.346, 21.654], [0.769, 3.727, 19.836], [2.674, 6.084, 17.716], [6.522, 9.982, 13.389], [0.544, 9.258, 19.872], [9.597, 4.904, 21.65], [9.594, 7.625, 21.463], [4.346, 5.227, 23.464], [6.735, 2.87, 18.605], [7.844, 9.039, 21.95], [6.096, 1.13, 23.035], [8.362, 7.985, 15.138], [2.336, 2.432, 19.309], [9.794, 7.143, 17.198], [4.77, 0.656, 15.005], [2.597, 1.13, 23.034], [4.311, 8.875, 19.855], [2.595, 4.906, 21.65], [0.604, 6.502, 19.396], [3.263, 0.72, 19.119], [7.206, -0.653, 17.779], [7.846, -0.02, 23.47], [9.598, 6.372, 23.044], [0.846, 7.667, 23.42], [6.098, 6.375, 23.046], [8.406, 6.313, 19.492], [7.841, 7.666, 23.421], [8.773, 7.996, 12.718], [3.708, 9.319, 15.721], [8.395, 3.528, 14.526], [10.503, -0.366, 14.54], [6.18, 4.909, 18.484], [4.356, 6.317, 19.532], [8.903, 6.496, 15.839], [5.523, 9.918, 10.619], [10.104, 2.187, 15.988], [2.227, 0.661, 16.296], [6.794, 7.906, 17.973], [5.171, -0.388, 17.622], [2.54, 3.341, 17.585], [7.903, 6.709, 11.972], [3.778, 2.342, 16.079]]}, "run_times": ["melt and quench of 2 cells with the learned potential PET-MAD, 64 runs (158 atoms): 2,080 to 5,128 s each on 4 vCPUs (AMD EPYC, Intel Xeon).", "r²SCAN relaxation, 128 runs (158 atoms): 125 to 677 s each on 16 vCPUs (AMD EPYC, Intel Xeon).", "HSE06 single point, 3 runs (158 atoms): 720 to 1,061 s each on 16 vCPUs (AMD EPYC)."]}